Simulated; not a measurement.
{"formula": "Sr5V3O13", "space_group": "P6_3/m", "property": "dielectric response", "method": {"name": "r²SCAN finite displacements for the vibrations and the Born charges, by forces and Berry phases, and HSE06 perturbation theory for the electronic permittivity, at 0 K, in its magnetic order", "program": "dft", "known_error": "In our tests of this method on magnetic insulators in which HSE06 gave a value, most of them with a U, the electronic permittivity was typically 5% from the measured one (12 crystals, whose mean errors reached 10%), and the static one typically 7% (15, many measured at room temperature, whose mean errors reached 21%)."}, "notes": ["Perturbation theory here doesn't take r²SCAN with spin, so the electronic permittivity is HSE06's, on the same structure.", "The indices and the reflectance, at normal incidence, hold well below the gap and above the vibrations, and the polarisability is by Clausius and Mossotti's relation. A single permittivity is a mean over directions, and the single index and the reflectance follow from the mean electronic permittivity. The principal indices are listed lowest first, and the birefringence is their spread.", "Tensors have x along a and y in the plane of a and b, and a Born tensor is that of the atom at its site's listed position, with a row for each direction of the field. An element's sites are numbered in the structure's order.", "The listed frequencies are harmonic, at Γ and transverse, with each degenerate set given once. Stability away from Γ wasn't calculated.", "The remaining notes are on the crystal's structure and ground state.", "Where the moments lie on non-metals, the gap in r²SCAN can be far narrower than a hybrid functional's.", "r²SCAN can choose the wrong magnetic order, or give one to a crystal that really has none."], "structure": {"cell": {"a": 10.072, "c": 7.426}, "sites": [["Sr", "4f", "1/3", "2/3", 0.0014], ["Sr", "6h", 0.0097, 0.2561, 0.25], ["V", "6h", 0.3996, 0.3665, 0.25], ["O", "2a", 0, 0, 0.25], ["O", "6h", 0.1625, 0.6787, 0.25], ["O", "6h", 0.5327, 0.1292, 0.25], ["O", "12i", 0.094, 0.3433, 0.5669]], "relaxed_in": "r²SCAN", "starting_structure": "a calculated one from the Alexandria database"}, "values": {"static_permittivity": 9.77, "electronic_permittivity": 3.13, "ionic_permittivity": 6.64, "refractive_index": 1.77, "principal_refractive_indices": [1.754, 1.776, 1.776], "birefringence": 0.022, "reflectance_below_the_gap": 0.077, "electronic_polarisability_Å3_per_formula_unit": 32.3, "static_permittivity_tensor": [[10.6, 0, 0], [0, 10.6, 0], [0, 0, 8.08]], "electronic_permittivity_tensor": [[3.16, 0, 0], [0, 3.16, 0], [0, 0, 3.08]], "born_charges_e": [{"site": "Sr1", "mean": 2.58, "tensor": [[2.53, -0.22, 0], [0.22, 2.53, 0], [0, 0, 2.68]]}, {"site": "Sr2", "mean": 2.59, "tensor": [[2.74, 0.19, 0], [0, 2.46, 0], [0, 0, 2.58]]}, {"site": "V", "mean": 3.3, "tensor": [[3.56, -0.3, 0], [-0.41, 3.21, 0], [0, 0, 3.13]]}, {"site": "O1", "mean": -1.18, "tensor": [[-1.44, 0.06, 0], [-0.06, -1.44, 0], [0, 0, -0.65]]}, {"site": "O2", "mean": -1.96, "tensor": [[-3.18, -0.85, 0], [-0.86, -1.46, 0], [0, 0, -1.24]]}, {"site": "O3", "mean": -1.76, "tensor": [[-2.56, 0.79, 0], [0.79, -1.71, 0], [0, 0, -1.01]]}, {"site": "O4", "mean": -1.75, "tensor": [[-1.62, 0.21, 0.66], [0.24, -1.12, -0.49], [0.73, -0.55, -2.51]]}], "infrared_active_frequencies_cm-1": [68, 77, 121, 135, 143, 147, 183, 190, 221, 249, 304, 355, 363, 387, 394, 404, 799, 821, 857, 880], "permittivity_that_each_adds": [0.82, 0.33, 0.1, 1.32, 0.0, 1.49, 0.36, 0.85, 0.17, 0.07, 0.24, 0.0, 0.05, 0.0, 0.03, 0.07, 0.45, 0.24, 0.02, 0.03], "other_optical_frequencies_cm-1": [30, 51, 66, 82, 86, 90, 100, 104, 111, 112, 122, 125, 126, 134, 140, 141, 154, 156, 161, 163, 172, 175, 176, 178, 178, 197, 200, 200, 201, 205, 207, 240, 241, 247, 302, 337, 342, 345, 345, 361, 362, 364, 388, 390, 396, 405, 406, 429, 430, 433, 808, 820, 826, 829, 831, 839, 847, 860, 870, 872, 874, 903], "highest_polar_longitudinal_frequency_cm-1": 916}, "ground_state": {"method": "r²SCAN", "program": "dft", "energy_above_hull_meV_per_atom": 20, "magnetic_order": "antiferromagnetic"}, "notes_on_the_results": {"notes": ["Of the 6.64 that the ions add to the mean permittivity, 1.49 comes from the vibration at 147 cm⁻¹ (kinetic energy 72% Sr and 19% O), 1.32 from that at 135 cm⁻¹ (62% Sr, 25% O and 13% V) and 0.85 from that at 190 cm⁻¹ (42% Sr, 34% O and 25% V). The lowest vibration that adds 0.1 or more is at 68 cm⁻¹ (62% Sr and 30% O), and adds 0.82. The polar vibrations' mean frequency, weighted by what each adds and taken over inverse squares, is 125 cm⁻¹.", "The lowest optical vibration's kinetic energy is 47% Sr and 46% O, and the highest one's 67% O and 33% V.", "The structure's symmetry forbids piezoelectricity.", "For comparison, the crystal was relaxed again and calculated wholly in PBEsol, with a U of 2.4 eV on V. Its volume there is 1.8% smaller. That gives a mean electronic permittivity of 3.79 and a static one of 11.1, with the lowest vibration at 17 cm⁻¹. That relaxation, and any run in PBEsol with phonons or Berry phases, count in this record's times, but not in its values."]}, "run_times": {"this_property": ["r²SCAN finite-difference Γ-point phonons with their ground state (42 atoms, 36 k-points, spin-polarised): 90 min on 16 vCPUs (AMD EPYC).", "r²SCAN single point with Berry-phase polarisation, 28 runs (42 atoms, 36 k-points, spin-polarised): 4.0 to 13 min each on 16 vCPUs, summing to 2.8 h.", "HSE06 single point (42 atoms, 12 k-points, spin-polarised): 2.6 min on 16 vCPUs (AMD EPYC).", "HSE06 DFPT permittivity and Born charges with their ground state (42 atoms, 12 k-points, spin-polarised): 26 min on 32 vCPUs (AMD EPYC).", "PBEsol+U single point (42 atoms, 3×3×3 k-mesh, spin-polarised): 49 s on 4 vCPUs (AMD EPYC).", "PBEsol+U single point, 2 runs (42 atoms, spin-polarised): 38 s (80 k-points) and 44 s (96 k-points) on 16 vCPUs (AMD EPYC).", "PBEsol+U relaxation (42 atoms, 36 k-points, spin-polarised, 6 steps): 52 s on 16 vCPUs (AMD EPYC).", "PBEsol+U single point with band energies, 2 runs (42 atoms, 80 k-points, spin-polarised): 45 s (bands at 7 k-points) and 1.7 min (bands at 47 k-points) on 16 vCPUs (AMD EPYC).", "PBEsol+U DFPT Γ-point phonons, permittivity and Born charges with their ground state (42 atoms, 80 k-points, 96-point k-mesh for the field's response in a reduced basis, spin-polarised): 94 min on 32 vCPUs (AMD EPYC).", "Together these used 135 vCPU-hours."]}}